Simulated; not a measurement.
{"series": "Exchange of hydroxide, oxide or water for HF, to give Mo(IV) with n × fluoride, at a net charge of 0", "what_changes": "the number of ligands, n", "about": "These values are gathered from the members' own records, and the series may have further members that aren't given here. A pair of members is compared in the methods that have both. The methods disagree on it if two put it in opposite orders, each by more than any stated margin, and it's otherwise too close to tell if one is within that margin. Signs are counted likewise. A percentage is null where the mean size is within the margin. Agreement between methods doesn't show that they're right.", "quantities": [{"quantity": "log₁₀ K of exchange, with 12 outer waters", "methods_and_checks": ["Single points in def2-TZVPD and SMD water, with any CCSD(T) in a local approximation (DLPNO) and near its basis limit, on B3LYP-D4's structures and vibrations of the lowest forms that a learned potential proposed, at 25 °C. Any CCSD(T) has ωB97M-V's outer waters. All methods share their arrangements, which scatter by about 6 kJ/mol a solute, so small differences between members may be chance. We found too few measured constants of this sort to check it. As a rough guide, this is the check of our binding constants. Against 553 binding constants that were measured, or follow from measured constants, ωB97M-V's values with 12 outer waters were 2.5 powers of ten off on average (50% of their mean size), with a mean error of +1.8."], "members": [{"member": "n = 1", "note": "[Mo(OH)₄(H₂O)₂] + HF ⇌ [MoF(OH)₃(H₂O)₂] + H₂O.", "ωB97M-V": 3.8, "PBE0-D3(BJ)": 3.3, "r²SCAN-D4": 2.3}, {"member": "n = 2", "note": "[MoF(OH)₃(H₂O)₂] + HF ⇌ [MoF₂(OH)₂(H₂O)₂] + H₂O.", "ωB97M-V": 4.9, "PBE0-D3(BJ)": 3.5, "r²SCAN-D4": 3.1}, {"member": "n = 3", "note": "[MoF₂(OH)₂(H₂O)₂] + HF ⇌ [MoF₃(OH)(H₂O)₂] + H₂O.", "ωB97M-V": 3.5, "PBE0-D3(BJ)": 3.1, "r²SCAN-D4": 2.5}, {"member": "n = 4", "note": "[MoF₃(OH)(H₂O)₂] + HF ⇌ [MoF₄(H₂O)₂] + H₂O. Its record lists a doubt.", "ωB97M-V": 3.6, "PBE0-D3(BJ)": 2.8, "r²SCAN-D4": 2.1}], "agreement": {"margin": 0.5, "all methods": {"on_each_member's_sign": {"agree": 4, "disagree": 0}, "on_each_pair's_order": {"agree": 1, "disagree": 0, "too_close_to_tell": 5}}, "PBE0-D3(BJ) against ωB97M-V": {"on_each_member's_sign": {"agree": 4, "disagree": 0}, "on_each_pair's_order": {"agree": 1, "disagree": 0, "too_close_to_tell": 5}, "mean_difference": -0.775, "mean_absolute_difference_as_percent_of_the_mean_size": 19.6, "mean_absolute_difference_in_changes_between_members_as_percent_of_their_mean_size": 75.0}, "r²SCAN-D4 against ωB97M-V": {"on_each_member's_sign": {"agree": 4, "disagree": 0}, "on_each_pair's_order": {"agree": 3, "disagree": 0, "too_close_to_tell": 3}, "mean_difference": -1.45, "mean_absolute_difference_as_percent_of_the_mean_size": 36.7, "mean_absolute_difference_in_changes_between_members_as_percent_of_their_mean_size": 54.5}}}, {"quantity": "log₁₀ K of exchange, with no outer waters", "methods_and_checks": ["Single points in def2-TZVPD and SMD water, with any CCSD(T) in a local approximation (DLPNO) and near its basis limit, on B3LYP-D4's structures and vibrations of the lowest forms that a learned potential proposed, at 25 °C. Each species' form was chosen by ωB97M-V, allowing for outer waters, and so needn't be its lowest without them, or in another method. We found too few measured constants of this sort to check it. As a rough guide, this is the check of our binding constants. Against 553 binding constants that were measured, or follow from measured constants, ωB97M-V's values with no outer waters were 9.3 powers of ten off on average (185% of their mean size), with a mean error of +9.3."], "members": [{"member": "n = 1", "note": "[Mo(OH)₄(H₂O)₂] + HF ⇌ [MoF(OH)₃(H₂O)₂] + H₂O.", "ωB97M-V": 8.6, "PBE0-D3(BJ)": 8.3, "r²SCAN-D4": 8.9, "LC-ωPBE-D3(BJ)": 9.1}, {"member": "n = 2", "note": "[MoF(OH)₃(H₂O)₂] + HF ⇌ [MoF₂(OH)₂(H₂O)₂] + H₂O.", "ωB97M-V": 7.8, "PBE0-D3(BJ)": 7.3, "r²SCAN-D4": 7.9, "LC-ωPBE-D3(BJ)": 8.2}, {"member": "n = 3", "note": "[MoF₂(OH)₂(H₂O)₂] + HF ⇌ [MoF₃(OH)(H₂O)₂] + H₂O.", "ωB97M-V": 6.5, "PBE0-D3(BJ)": 6.0, "r²SCAN-D4": 6.6, "LC-ωPBE-D3(BJ)": 7.0}, {"member": "n = 4", "note": "[MoF₃(OH)(H₂O)₂] + HF ⇌ [MoF₄(H₂O)₂] + H₂O. Its record lists a doubt.", "ωB97M-V": 4.2, "PBE0-D3(BJ)": 3.7, "r²SCAN-D4": 4.3, "LC-ωPBE-D3(BJ)": 4.8}], "agreement": {"margin": 0.5, "all methods": {"on_each_member's_sign": {"agree": 4, "disagree": 0}, "on_each_pair's_order": {"agree": 6, "disagree": 0}}, "PBE0-D3(BJ) against ωB97M-V": {"on_each_member's_sign": {"agree": 4, "disagree": 0}, "on_each_pair's_order": {"agree": 6, "disagree": 0}, "mean_difference": -0.45, "mean_absolute_difference_as_percent_of_the_mean_size": 6.6, "mean_absolute_difference_in_changes_between_members_as_percent_of_their_mean_size": 4.1}, "r²SCAN-D4 against ωB97M-V": {"on_each_member's_sign": {"agree": 4, "disagree": 0}, "on_each_pair's_order": {"agree": 6, "disagree": 0}, "mean_difference": 0.15, "mean_absolute_difference_as_percent_of_the_mean_size": 2.2, "mean_absolute_difference_in_changes_between_members_as_percent_of_their_mean_size": 4.1}, "LC-ωPBE-D3(BJ) against ωB97M-V": {"on_each_member's_sign": {"agree": 4, "disagree": 0}, "on_each_pair's_order": {"agree": 6, "disagree": 0}, "mean_difference": 0.5, "mean_absolute_difference_as_percent_of_the_mean_size": 7.4, "mean_absolute_difference_in_changes_between_members_as_percent_of_their_mean_size": 4.1}}}, {"quantity": "the product's shortest bond from the centre to that ligand, in Å", "methods_and_checks": ["B3LYP-D4 in C-PCM water, with no outer waters. Each species' form was chosen by ωB97M-V, allowing for outer waters, and so needn't be its lowest without them, or in another method."], "members": [{"member": "n = 1", "note": "In [MoF(OH)₃(H₂O)₂].", "B3LYP-D4": 1.982}, {"member": "n = 2", "note": "In [MoF₂(OH)₂(H₂O)₂].", "B3LYP-D4": 1.961}, {"member": "n = 3", "note": "In [MoF₃(OH)(H₂O)₂].", "B3LYP-D4": 1.929}, {"member": "n = 4", "note": "In [MoF₄(H₂O)₂].", "B3LYP-D4": 1.926}]}]}